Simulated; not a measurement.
{"formula": "TaS4", "space_group": "C2/c", "property": "lattice thermal conductivity", "of": {"temperature_K": 600}, "method": {"name": "the phonons' Boltzmann equation with three-phonon, four-phonon and isotope scattering, and wave-like tunnelling between branches, on forces from r²SCAN+rVV10", "program": "The DFT code, phono3py 4.13 and FourPhonon 1.3, with our own scripts for the force constants", "known_error": "In our test of r²SCAN+rVV10 near 300 K on 14 crystals of layers or chains, and none of molecules, it was typically a factor of 1.4 from the measured value, and mostly too high."}, "notes": ["The conductivity is a mean over directions, for the perfect lattice as it is at 0 K, whether or not that survives to this temperature.", "The force constants were fitted to the forces in 70 randomly displaced supercells, with Born charges found by perturbation theory with r²SCAN.", "Across weak bonds the value is the least sure: in three layered crystals, other random supercells moved it by 11 to 24%, and the ratio of the best direction to the worst by up to 37%.", "The strongest bonds set the cubic forces' share, which says little of a loosely held atom.", "The carriers' medians are weighted by the heat that each mode carries, and that of the free path needn't be the product of the other two. These medians follow whichever modes still carry the heat, so more scattering can raise them.", "The carriers' speed along a direction is only its part that way, and the figures that name no direction are of the mean.", "Branches are counted from the lowest at each wavevector.", "The phonons' mesh has 350 wavevectors, and a listed mode's share of the heat is that of all its equivalent wavevectors together. The modes nearest Γ also stand for the longer waves that the mesh misses, so their shares, and those of the lowest frequencies, depend on the mesh. The four-phonon rates are sampled at random, so the lifetime and share of a mode that is scattered mostly that way can be far off.", "Tunnelling between branches is in the conductivity, and is left out of the shares of the heat and of the medians.", "An element's sites are numbered in the order in which the structure lists them.", "Wavevectors q are in the reciprocal axes of the conventional cell.", "The values leave out spin–orbit coupling."], "caution": "The crystal's structure or ground state is in some doubt; see the notes after the results.", "structure": {"cell": {"a": 13.275, "b": 10.452, "c": 7.011, "beta": 113.38}, "sites": [["Ta", "8f", 0.1327, 0.2486, 0.3824], ["S", "8f", 0.0094, 0.3474, 0.0191], ["S", "8f", 0.0291, 0.1504, 0.037], ["S", "8f", 0.228, 0.1907, 0.7578], ["S", "8f", 0.2476, 0.0594, 0.5538]], "relaxed_in": "r²SCAN+rVV10", "starting_structure": "a guess, made by putting other elements into another crystal's structure, and relaxing or resizing it with learned potentials"}, "values": {"conductivity_W_per_m_K": 3.4, "conductivity_by_axis_W_per_m_K": {"a": 6.6, "b": 0.56, "c": 0.71}, "principal_conductivities_W_per_m_K": [0.53, 0.56, 9.0], "isotopically_pure_conductivity_W_per_m_K": 3.4, "conductivity_in_100_nm_grains_W_per_m_K": 2.4, "conductivity_by_axis_within_one_100_nm_grain_W_per_m_K": {"a": 4.7, "b": 0.48, "c": 0.56}, "frequency_below_which_heat_is_carried_in_100_nm_grains_cm-1": {"50%": 50, "90%": 111}, "percent_of_heat_by_the_lowest_three_branches_in_100_nm_grains": 46, "lattice_thermal_diffusivity_mm2_per_s": 1.9, "isochoric_heat_capacity_MJ_per_m3_K": 1.79, "heat_carriers": {"median_free_path_nm": 28, "median_speed_km_per_s": 3.1, "median_lifetime_ps": 9.0, "percent_of_heat_capacity_that_carries_half_the_heat": 1.2}, "heat_carriers_along_the_best_direction": {"median_speed_km_per_s": 3.3, "median_lifetime_ps": 8.6, "percent_of_heat_capacity_that_carries_half_the_heat": 0.9}, "heat_carriers_along_the_worst_direction": {"median_speed_km_per_s": 1.0, "median_lifetime_ps": 11, "percent_of_heat_capacity_that_carries_half_the_heat": 0.38}, "frequency_below_which_heat_is_carried_cm-1": {"50%": 37, "90%": 103}, "percent_of_heat_by_frequency_cm-1": {"0 to 20": 14, "20 to 40": 36, "40 to 60": 19, "60 to 80": 6, "80 to 100": 12, "100 to 120": 8, "over 120": 4}, "percent_of_heat_by_branch": {"1": 22, "2": 13, "3": 21, "4": 4, "5": 10, "6": 2, "7 to 60": 28}, "modes_that_carry_the_most_heat": [{"branch": 3, "at": "q = (1/5, 1/5, 0)", "equivalent_wavevectors": 4, "frequency_cm-1": 31, "speed_km_per_s": 5.3, "lifetime_ps": 29, "percent_of_heat": 4.3}, {"branch": 1, "at": "q = (1/5, 0, −1/7)", "equivalent_wavevectors": 2, "frequency_cm-1": 12, "speed_km_per_s": 4.5, "lifetime_ps": 56, "percent_of_heat": 3.8}, {"branch": 3, "at": "q = (0, 0, 1/7)", "equivalent_wavevectors": 2, "frequency_cm-1": 23, "speed_km_per_s": 5.0, "lifetime_ps": 42, "percent_of_heat": 3.4}, {"branch": 3, "at": "q = (1/5, 0, 0)", "equivalent_wavevectors": 2, "frequency_cm-1": 30, "speed_km_per_s": 5.5, "lifetime_ps": 42, "percent_of_heat": 3.1}, {"branch": 3, "at": "q = (2/5, 1/5, −1/7)", "equivalent_wavevectors": 4, "frequency_cm-1": 40, "speed_km_per_s": 5.0, "lifetime_ps": 17, "percent_of_heat": 1.9}, {"branch": 2, "at": "q = (0, 2/5, 1/7)", "equivalent_wavevectors": 4, "frequency_cm-1": 25, "speed_km_per_s": 4.4, "lifetime_ps": 23, "percent_of_heat": 1.8}, {"branch": 3, "at": "q = (2/5, 0, −1/7)", "equivalent_wavevectors": 2, "frequency_cm-1": 40, "speed_km_per_s": 5.3, "lifetime_ps": 25, "percent_of_heat": 1.6}, {"branch": 3, "at": "q = (0, 1/5, 1/7)", "equivalent_wavevectors": 4, "frequency_cm-1": 25, "speed_km_per_s": 3.3, "lifetime_ps": 20, "percent_of_heat": 1.2}], "heat_capacity_weighted_anharmonic_linewidth_percent_of_frequency": 2.4, "that_linewidth_without_four_phonon_scattering_percent": 1.4, "cubic_forces_at_classical_thermal_displacements_percent_of_harmonic": 23, "four_phonon_percent_of_heat_carrying_phonons_scattering": 16, "tunnelling_percent_of_conductivity": 6}, "ground_state": {"method": "r²SCAN+rVV10", "program": "dft", "energy_above_hull_meV_per_atom": 67, "magnetic_order": "none"}, "notes_on_the_results": {"notes": ["The direction of the lowest principal value lies 8° from c.", "The conductivity would be 23% higher without four-phonon scattering, and 1% lower in the relaxation-time approximation.", "Our own correction for the longest sound waves, which phono3py's mesh samples poorly, gives 9% of the conductivity.", "The grains' walls are taken to scatter every phonon. The conductivity in grains includes 0.20 W/(m K) of tunnelling, which was calculated again with the walls' scattering added to the modes' widths. The values by axis within one grain include tunnelling.", "Tunnelling isn't calculated again for the mean values without four-phonon scattering and with one isotope of each element, but is held at 0.20 W/(m K).", "By the fitted force constants, the lowest optical mode at Γ is 48 cm⁻¹, with 99% of its kinetic energy on S (30% on S3 and 27% on S4); and the lowest mode of the waves that double the cell, at q = (1/2, 1/2, 1/2), is 14 cm⁻¹, moving the atoms mostly along a, with 59% of its kinetic energy on Ta and 41% on S (11% on S1 and 11% on S4). Under 40 cm⁻¹ the fit can be off by tens of cm⁻¹, and can hide a weak instability. A mode can be low because its atoms are heavy, so these shares needn't show which atom is held most loosely.", "A separate calculation of its harmonic spectrum, by frozen waves, found no imaginary mode at its own wavevectors.", "The remaining notes are on the crystal's structure and ground state.", "Learned potentials relaxed some other structures of this formula and put them higher, and DFT didn't calculate them, so one may still be lower.", "At its size, the gap in r²SCAN+rVV10 is typically 20 to 40% too narrow, by our tests, and can be under half the real one."]}, "run_times": {"this_property": ["Drawing of randomly displaced supercells: 2 s on 4 vCPUs (AMD EPYC).", "r²SCAN+rVV10 single point, 74 runs: from 8 s (80 atoms, 4 k-points) to 48 s (100 atoms, 12 k-points) on 16 vCPUs (AMD EPYC), summing to 20 min.", "r²SCAN DFPT permittivity and Born charges with their ground state (20 atoms, 96 k-points, further k-points of its own for the field's response): 2.5 min on 16 vCPUs (AMD EPYC).", "phono3py and FourPhonon, phonon Boltzmann transport with three-phonon scattering and randomly sampled four-phonon processes, after a fit of force constants to given forces (20 atoms, 350 three-phonon q-points): 5.4 min on 16 vCPUs (AMD EPYC).", "Together these used 7.4 vCPU-hours."]}}